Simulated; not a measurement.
{"formula": "LiYHf2N4", "space_group": "Cmcm", "property": "spin–orbit splittings at the band edges", "method": {"name": "r²SCAN with spin–orbit coupling", "program": "dft", "known_error": "In our tests on 11 semiconductors with no atom heavier than tellurium, r²SCAN's split-off energies were typically 5% under the measured ones (in Carrier and Wei, arXiv:cond-mat/0403409), while its gaps are usually too narrow, and its spin splittings have had only one test against measurement (Sakano et al., arXiv:1205.3005)."}, "notes": ["The bands, and so the gap, were made self-consistent with spin–orbit coupling, with no atom moved.", "The crystal has an inversion, which with time reversal keeps every level twofold, so no band's spins are split.", "Coordinates of k are in the reciprocal axes of the conventional cell."], "structure": {"cell": {"a": 3.225, "b": 10.571, "c": 10.909}, "sites": [["Li", "4c", 0, 0.1575, 0.25], ["Y", "4c", 0, 0.8931, 0.25], ["Hf", "8f", 0, 0.3667, 0.5588], ["N", "4a", 0, 0, 0], ["N", "4c", 0, 0.5538, 0.25], ["N", "8f", 0, 0.2641, 0.1127]], "relaxed_in": "r²SCAN", "starting_structure": "a calculated one from the Alexandria database"}, "values": {"r²SCAN_gap_without_the_coupling_eV": 0.51, "r²SCAN_gap_with_the_coupling_eV": 0.51, "valence_top_at": "Γ", "conduction_bottom_at": "zone-boundary point k = (0, 1, 0)", "valence_spin_splitting_meV": 0, "valence_spin_splitting_coefficient_α_eV_Å": 0, "conduction_spin_splitting_meV": 0, "conduction_spin_splitting_coefficient_α_eV_Å": 0}, "ground_state": {"method": "r²SCAN", "program": "dft", "energy_above_hull_meV_per_atom": 52, "magnetic_order": "none"}, "notes_on_the_results": {"notes": ["Without the coupling, neither edge is a threefold level that lies clear of the other bands, so no split-off energy is given.", "The remaining notes are on the crystal's structure and ground state.", "At its size, the gap in r²SCAN is typically 20 to 40% too narrow, by our tests, and can be under half the real one."]}, "run_times": {"this_property": ["r²SCAN+SOC single point with band energies (16 atoms, 80 k-points, with a search for the band edges over many further k-points): 32 s on 16 vCPUs (Intel Xeon)."]}}